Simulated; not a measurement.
{"material": "amorphous Ge₁₀Se₇₆S₁₄", "family": "selector and phase-change alloys", "design": {"base": "Se", "second": "S", "second_percent": 14, "third": "Ge", "third_percent": 10, "fourth": null, "fourth_percent": 0}, "nominal_atomic_percent": {"Ge": 10.0, "S": 14.0, "Se": 76.0}, "method": "One cell of this glass, which learned potentials quenched from the melt and DFT then relaxed. One cell's values scatter about the glass's. The melts were cooled under a load, which was chosen to bring six trial glasses near their measured densities. So fast a quench leaves more disorder than a real glass has, and the composition may really crystallise or unmix. VASP then calculated the cells in r²SCAN+rVV10 at one k-point, without spin. A learned potential proposes how the ions follow a strain or a field, and directions in which it slides are pinned. That can leave one cell's modulus a fifth too high. The moduli are Voigt's averages, an upper bound. Neighbours are counted within 0.4 Å of the sum of their covalent radii but not across four-membered rings, and their means are over the atoms. The mean bond length averages each kind of bond's median. The formation energy is from the elements' crystals and molecules, with no correction. The electrons' responses are plain r²SCAN's. The spectrum is of independent electrons on a finer mesh, with the empty bands raised by HSE06's shift. Tauc's line is fitted where α is 100,000 to 400,000 per cm. The index is at 1550 nm, from that spectrum alone. The index leaves out the defects' absorption, below the Tauc gap or under 0.25 eV in r²SCAN. A nearly gapless cell's index can be a fifth from the others'.", "check_against_measurements": {"summary": "Against measurements on chalcogenide films and glasses, this method's mean error, and its root-mean-square error in a change, were: density 3% low and 4% (32 cases, and 1 with no value); Young's modulus 14% low and 20% (32 cases); index 7% high and 11% (18 cases); dielectric constant κ 4% high and 24% (8 cases, and 2 with no value); Tauc gap 22% low and 29% (27 cases). Over amorphous materials of all sorts, they were 1% high and 2% for 50 bond lengths, and 1% high and 13% for 53 coordination numbers. Between like materials the Tauc gap did no better than predicting no change. There were too few cases to judge dielectric constant κ. No formation energy or thermal conductivity was compared.", "properties": {"density": {"bar": "met", "least_change_taken_as_resolved": "10%"}, "Young's modulus": {"bar": "missed, with an error in a change of 20%, against a bar of 13% and 44% for predicting no change", "least_change_taken_as_resolved": "22%"}, "refractive index": {"bar": "missed, with an error in a change of 11%, against a bar of 3.5% and 22% for predicting no change", "least_change_taken_as_resolved": "13%"}, "mean bond length": {"bar": "missed, with an error in a change of 2.7% among films, against a bar of 2% and 22% for predicting no change", "least_change_taken_as_resolved": "4%"}, "mean coordination number": {"bar": "missed, with an error in a change of 13% (15% among films), against a bar of 10% and 69% for predicting no change", "least_change_taken_as_resolved": "17%"}}, "failed": {"Tauc gap, between like materials": "an error in a change of 29%, against a bar of 9% and 24% for predicting no change"}}, "atoms_in_the_cell": {"Ge": 10, "S": 14, "Se": 76}, "density_g_per_cm3": 3.952, "youngs_modulus_gpa": 12.927, "mean_coordination": 2.24, "mean_bond_length_angstrom": 2.332, "formation_energy_ev_per_atom": -0.007, "static_dielectric_constant": 8.26, "refractive_index": 2.504, "tauc_gap_ev": 1.579, "bulk_modulus_gpa": 10.897, "shear_modulus_gpa": 4.963, "electronic_dielectric_constant": 6.308, "hse06_gap_between_levels_at_gamma_ev": 1.438, "failures": [], "structure_from_the_learned_potential": {"cubic_cell_side_angstrom": 14.498, "positions_angstrom": {"Ge": [[13.839, 0.487, 1.233], [5.615, 6.885, 11.445], [5.51, 3.481, 10.678], [9.436, 12.879, 10.211], [14.359, 2.149, 13.309], [14.359, 7.956, 11.967], [2.1, 6.684, 10.628], [10.521, 1.432, 9.125], [11.028, 3.511, 6.646], [2.11, 2.939, 10.823]], "S": [[9.918, 10.837, 11.01], [13.584, 2.691, 0.834], [3.387, 0.111, 5.709], [13.328, 2.923, 11.479], [7.375, 9.899, 7.157], [4.977, 5.2, 3.918], [9.022, 3.771, 7.666], [1.405, 6.515, 12.719], [4.678, 3.787, 5.361], [6.433, 9.911, 2.386], [6.583, 8.144, 13.034], [0.479, 7.994, 9.8], [12.275, 2.183, 7.933], [2.011, 4.768, 9.516]], "Se": [[4.861, 8.424, 1.793], [7.353, 6.257, 9.934], [8.969, 4.991, 13.284], [10.685, 8.058, 13.012], [5.892, 13.331, 8.728], [1.139, 4.148, 4.872], [0.466, 10.1, 12.878], [8.958, 2.097, 1.037], [0.984, 11.079, 3.722], [11.171, 9.369, 6.834], [6.147, 7.049, 0.422], [2.678, 12.813, 12.851], [10.839, 4.21, 3.125], [3.985, 4.302, 2.122], [6.092, 11.952, 13.928], [8.875, 11.059, 4.068], [8.982, 0.449, 7.573], [5.918, 4.815, 8.769], [11.069, 0.027, 10.917], [10.953, 12.027, 4.818], [14.204, 7.648, 3.09], [1.165, 9.407, 0.488], [1.301, 0.101, 2.48], [3.999, 1.755, 10.064], [1.045, 11.41, 9.82], [13.478, 9.743, 6.552], [13.819, 12.053, 6.746], [1.38, 2.852, 6.94], [8.727, 7.138, 4.003], [11.907, 10.953, 11.933], [10.231, 3.13, 13.842], [5.683, 11.861, 1.751], [11.139, 8.093, 8.813], [5.999, 1.477, 13.381], [7.77, 0.408, 14.4], [0.326, 5.65, 2.017], [7.796, 6.569, 6.137], [9.979, 6.65, 0.223], [1.267, 0.654, 6.324], [6.188, 8.234, 6.28], [9.572, 3.533, 9.796], [2.061, 3.002, 13.195], [2.599, 9.405, 6.377], [10.659, 2.402, 4.586], [3.98, 8.044, 10.206], [2.472, 13.149, 10.533], [4.709, 4.923, 12.417], [12.642, 6.4, 8.161], [14.117, 14.299, 13.455], [6.21, 1.223, 3.56], [3.989, 12.86, 6.81], [4.984, 11.287, 9.374], [9.691, 10.346, 0.462], [13.558, 12.398, 9.042], [6.935, 9.969, 9.297], [7.379, 12.553, 5.067], [11.732, 14.363, 2.107], [7.297, 13.478, 10.849], [2.584, 5.948, 1.273], [12.213, 12.16, 2.895], [12.31, 6.735, 11.934], [11.387, 11.751, 14.11], [2.816, 7.083, 6.544], [6.507, 2.616, 5.531], [9.792, 12.761, 7.864], [4.153, 10.99, 13.066], [10.554, 9.034, 2.177], [8.058, 14.413, 3.721], [13.394, 8.974, 1.342], [1.388, 12.288, 1.801], [0.672, 6.091, 6.01], [3.208, 10.298, 4.297], [8.657, 5.127, 2.867], [7.37, 2.392, 11.611], [0.181, 1.636, 10.268], [11.878, 5.643, 6.073]]}}, "structure_relaxed_by_dft": {"cubic_cell_side_angstrom": 14.447, "positions_angstrom": {"Ge": [[13.873, 0.73, 1.487], [5.783, 6.84, 11.063], [5.481, 3.442, 10.474], [9.91, 12.6, 9.913], [14.15, 2.382, 13.469], [0.446, 8.123, 12.449], [2.305, 6.877, 10.601], [10.675, 1.271, 8.654], [10.97, 3.455, 6.195], [1.921, 3.135, 10.907]], "S": [[10.722, 10.68, 10.742], [13.614, 2.941, 1.145], [3.061, 14.251, 5.379], [13.086, 3.097, 11.619], [7.192, 9.894, 6.98], [4.838, 5.22, 3.804], [9.016, 3.579, 7.333], [2.378, 7.035, 12.82], [4.545, 3.677, 5.152], [5.894, 9.883, 2.55], [6.749, 8.315, 12.455], [0.495, 8.164, 10.182], [12.307, 2.025, 7.272], [1.724, 4.952, 9.622]], "Se": [[4.859, 8.586, 1.167], [7.429, 6.039, 9.524], [9.054, 4.483, 12.715], [11.415, 7.215, 12.244], [6.396, 13.307, 9.53], [1.138, 4.071, 5.065], [0.495, 10.294, 13.4], [8.506, 2.198, 0.937], [0.504, 11.633, 4.08], [10.857, 9.221, 7.005], [6.558, 7.391, 0.002], [2.81, 13.314, 12.747], [10.623, 4.538, 2.672], [3.618, 4.638, 2.028], [6.008, 11.563, 13.828], [8.983, 10.95, 3.583], [8.883, 0.299, 7.406], [5.862, 4.635, 8.468], [11.531, 14.33, 10.345], [11.083, 11.461, 4.548], [13.633, 7.823, 3.522], [1.036, 9.404, 1.037], [1.63, 0.361, 2.313], [3.741, 1.855, 10.097], [1.819, 11.112, 10.052], [13.178, 9.616, 6.931], [13.588, 11.822, 7.602], [1.737, 2.672, 7.001], [8.567, 7.253, 3.957], [11.727, 11.465, 12.537], [10.095, 2.631, 13.693], [6.031, 12.003, 1.63], [10.687, 7.655, 8.778], [5.798, 1.2, 12.858], [7.335, 0.396, 14.4], [14.258, 5.796, 2.507], [7.58, 6.528, 6.017], [9.923, 6.376, 13.829], [1.115, 0.583, 6.277], [5.986, 8.223, 6.194], [9.721, 3.328, 9.426], [1.915, 3.256, 13.265], [2.17, 9.266, 6.904], [10.412, 2.635, 4.031], [4.199, 7.916, 9.661], [2.884, 13.165, 10.363], [4.942, 4.955, 12.246], [12.363, 6.16, 8.138], [13.771, 0.035, 13.661], [6.178, 1.184, 3.292], [3.69, 12.499, 6.444], [5.388, 11.191, 9.796], [9.222, 9.752, 0.098], [14.026, 11.771, 9.899], [7.208, 9.825, 9.193], [7.51, 12.499, 4.749], [12.183, 0.012, 2.972], [7.987, 13.16, 11.214], [2.048, 6.337, 1.752], [12.53, 12.058, 2.775], [13.43, 6.458, 13.225], [10.007, 11.902, 14.11], [2.74, 7.084, 6.527], [6.39, 2.534, 5.302], [9.568, 12.493, 7.582], [3.676, 11.279, 13.42], [10.27, 8.906, 2.012], [8.114, 14.4, 3.46], [13.016, 9.095, 1.652], [1.482, 12.454, 2.089], [0.58, 5.999, 6.182], [2.757, 10.739, 5.0], [8.441, 5.388, 2.569], [7.258, 2.025, 11.094], [14.422, 1.83, 10.387], [11.841, 5.636, 5.893]]}}, "run_times": ["melt and quench on a learned NEP in LAMMPS, and an anneal on PET-MAD-S 1.6, 6 runs (100 atoms): 617 to 1,180 s each on 4 vCPUs (AMD EPYC, Intel Xeon).", "r²SCAN+rVV10 relaxation in VASP, 6 runs (100 atoms): 396 to 1,865 s each on 16 vCPUs (AMD EPYC, Intel Xeon).", "r²SCAN response to a field in VASP, 4 runs (100 atoms): 1,162 to 2,817 s each on 16 vCPUs (AMD EPYC, Intel Xeon).", "r²SCAN+rVV10 force constants in VASP, 4 runs (100 atoms): 576 to 736 s each on 16 vCPUs (AMD EPYC, Intel Xeon).", "r²SCAN+rVV10 elastic constants in VASP, 6 runs (100 atoms): 891 to 1,588 s each on 16 vCPUs (AMD EPYC, Intel Xeon).", "HSE06 levels in VASP, 4 runs (100 atoms): 181 to 231 s each on 16 vCPUs (AMD EPYC, Intel Xeon).", "r²SCAN optical spectrum in VASP, 4 runs (100 atoms): 479 to 1,037 s each on 16 vCPUs (AMD EPYC, Intel Xeon)."]}